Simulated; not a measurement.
{"film": "amorphous InGaZnO₄", "defect": "one added H", "method": "Plane-wave PAW DFT in VASP 6.6.1, with the potentials In_d, Ga_d_GW, Zn, O and H, at 450 eV, in a periodic amorphous cell of about 72 metal atoms, made self-consistent at the one k-point (¼, ¼, ¼). Each run begins with a rough one in PBEsol, which in a charged cell gives a BRMIX warning, as it starts from neutral atoms. Every run is a single point at a structure that r²SCAN relaxed in our DFT code, in a cell that a learned potential had quenched. A defect's structure is a minimum from a search about one site. It needn't be the lowest there, nor its charge the stable one. The cell has one defect for about 100 O, and a uniform background cancels any charge. Its O are matched to the perfect film's by the least movement, which also names any vacant site, and a distance from the defect is from the nearest of that site and its H. r²SCAN and LAK are meta-GGAs, and HSE06 is a screened hybrid. A shift is a core electron's binding energy, as XPS sees it, less its element's mean in the perfect cell. An initial-state shift has no hole, and is that of the depth of r²SCAN's 1s level, for the metals too. A shift with the hole comes from the cost in total energy of taking an electron from one atom's O 1s, In 3d, Ga 2p or Zn 2p shell and out of the cell, while the valence electrons relax, without spin, and the atoms and the other core electrons are held. That cost less the 1s level's depth is set against its mean over eight O, or two atoms of that metal, drawn at random from the perfect cell, and the difference is added to the initial-state shift. A defect's cell is aligned with the perfect one on the levels of the half of the atoms that lie furthest from the defect. The atoms described are any hydroxyl's O, the nearest metal to any H on metal and, where electrons are trapped, the nearby metal or pair of metals whose spheres gain most s electrons in r²SCAN. Beside an H, those must also match the metals that hold the electrons in our DFT code. If that leaves no O or no metal, the most changed one is added, which is that within 4 Å whose 1s level the defect moves most, up or down. In, Ga and Zn count as bonded to O within 2.65, 2.35 and 2.5 Å, and to H within 2.45, 2.2 and 2.25, and H to O within 1.3.", "film's_making": "The film is modelled by 8 cubic, periodic and stoichiometric cells of 168 atoms, with no surface and no hydrogen of their own. A learned potential cooled each from a melt, at 10 K/ps from 1,900 to 700 K, at no pressure. r²SCAN relaxed the cells to zero pressure, though a cube keeps a shear stress of about 1 GPa, and aged them: it put a vacancy (neutral, and +2) or a proton at each O, or a hydride beside each metal atom, relaxed, undid that and relaxed again, and kept any form that was over 0.04 eV lower with no O–O or metal–metal bond. A wider search can still find lower ones. A sputtered or ALD film isn't made so, and its structure may differ.", "known_errors": "An initial-state shift can have the wrong sign beside a defect: in our first 450 or so defects, r²SCAN's hole added 0.4 to 1.0 eV at a hydroxyl, and took 0.3 to 1.0 eV from a metal with trapped electrons, 0.2 ± 0.1 from a hydride's metal and 0.1 ± 0.2 from an O beside a vacancy. Beside a charged defect that was alone, with no free carriers, the shifts would be roughly 0.2 eV higher for each positive charge and lower for each negative one, which can be 100% of them, and that isn't added. The few drawn atoms leave the zero of the shifts with a hole unsure by about 0.04 eV, or 8% of a shift of 0.5 eV. In five defects' cells, a cutoff of 600 eV or four k-points moved r²SCAN's shifts by at most 0.01 eV, or 2% of their mean size. Between gases, such shifts were within about 5% of those of PySCF with all electrons, though each metal had only two or three gases. No larger cell was tried, and no second code has repeated a film.", "lab_check": "Against hydroxyls' measured O 1s shifts in eight crystalline hydroxides and oxyhydroxides, r²SCAN's were 14% (0.16 eV) off on average, mostly too small, which passes our bar of 25%. LAK's and HSE06's were 12% off. In amorphous InGaZnO₄, ZnGa₂O₄ and ZnAl₂O₄, seven separations of O 1s from a metal's line, less the same in that metal's own oxide, were 92% (0.23 eV) off in r²SCAN, which misses that bar, though the sources themselves scatter by 0.1 to 0.3 eV. The shifts of metal–metal bonds in GaSe and InSe had the right sign and were 33% too small, but are too few for a test. No shift at a vacancy or a hydride was checked.", "series": "XPS shifts: added H atoms in amorphous InGaZnO₄", "cell": {"name": "cell 7, site 114", "atoms_with_no_defect": "In24 Ga24 Zn24 O96", "side_Å": 12.85, "film's_density_g/cm³": 5.84}, "charge": "−1", "hydrogen_is": "H on metal", "atoms_within_4_Å_of_the_defect_or_described_below,_by_their_numbers_in_this_cell,_xyz_in_Å": "H 168: 0.00 0.00 0.00; Ga 38: -0.17 1.21 -1.02; Zn 61: 1.32 -0.56 1.13; O 142: 0.25 0.44 2.38; O 119: 0.57 0.03 -2.36; O 136: -2.31 -0.67 0.83; O 104: 1.13 -2.30 -0.09; O 114: 0.26 2.68 0.23; O 99: -1.98 1.76 -0.95; Ga 32: -1.40 -0.41 2.45; O 160: 2.88 0.06 0.06; In 4: 2.19 -1.20 -1.61; Ga 26: -3.17 0.70 -0.03; Zn 57: -0.82 -1.17 -3.08; O 121: -1.70 -2.41 -1.74; In 0: 0.62 2.54 2.36; O 113: 0.26 2.61 -2.39; O 96: 2.34 -1.95 2.26; Ga 31: -1.53 3.55 -0.34; In 5: 0.00 -3.64 -1.34; O 159: -0.90 -2.00 3.25; In 7: -3.16 -2.33 -0.22", "about_this_form": ["This form came from a search for H on metal, which usually isn't the lowest at this charge: in r²SCAN a hydroxyl beside a metal–metal bond is often lower."], "atoms": [{"line": "O 1s of atom 119", "is": "the most changed O within 4 Å", "neighbours_(and_how_many_O_each_metal_has)": "Ga at 1.94 Å (4 O), Zn at 1.98 Å (5 O), In at 2.16 Å (6 O), In at 2.17 Å (6 O)", "from_the_defect_Å": 2.43, "in_the_perfect_film": "Ga at 1.80 Å (4 O), Zn at 2.03 Å (5 O), In at 2.20 Å (6 O), In at 2.37 Å (6 O)", "moved_from_there_Å": 0.33, "initial-state_shift_in_r²SCAN_eV": 0.02, "of_which_the_change_from_the_perfect_film_eV": -0.62, "shift_with_the_hole_eV": {"r²SCAN": -0.11, "LAK": -0.13, "HSE06": -0.11}}, {"line": "Ga 2p of atom 38", "is": "the nearest metal to an H on metal", "neighbours": "O at 1.89, 1.94, 1.97 and 2.00 Å; H at 1.59 Å; nearest metal Ga at 2.79 Å", "from_the_defect_Å": 1.59, "in_the_perfect_film": "O at 1.80, 1.84, 1.88 and 1.89 Å; nearest metal Ga at 2.71 Å", "moved_from_there_Å": 0.26, "initial-state_shift_in_r²SCAN_eV": 0.07, "of_which_the_change_from_the_perfect_film_eV": -0.56, "shift_with_the_hole_eV": {"r²SCAN": -0.11, "LAK": -0.1, "HSE06": -0.14}}], "other_atoms_within_4_Å": {"columns": "the atom (and its neighbours), its distance from the defect in Å, its initial-state shift in r²SCAN, and the change in that from the perfect film, in eV", "rows": ["Zn 61 (4 O and 1 H, was 4 O) 1.83 0.13 0.01", "O 142 (InGaZn) 2.43 -0.42 -0.29", "O 136 (InGa2) 2.55 -0.16 -0.05", "O 104 (In3Zn) 2.57 -0.05 -0.11", "O 114 (InGa2Zn) 2.70 -0.09 -0.46", "O 99 (Ga3) 2.81 0.34 -0.40", "Ga 32 (4 O) 2.85 -0.46 -0.01", "O 160 (InGaZn) 2.88 -0.14 0.06", "In 4 (6 O) 2.97 -0.28 0.03", "Ga 26 (4 O) 3.25 0.02 -0.12", "Zn 57 (5 O) 3.40 -0.04 -0.08", "O 121 (In2Zn2) 3.43 -0.23 0.06", "In 0 (5 O) 3.52 -0.20 -0.21", "O 113 (In2GaZn) 3.55 -0.12 -0.27", "O 96 (In3Zn) 3.79 0.23 -0.04", "Ga 31 (5 O) 3.88 0.06 -0.26", "In 5 (5 O) 3.88 -0.33 -0.04", "O 159 (InGaZn) 3.92 -0.32 -0.08", "In 7 (5 O, was 6 O) 3.93 -0.21 0.00"]}, "initial-state_shifts_in_r²SCAN_of_the_cell's_96_O": {"mean_change_from_the_perfect_film_of_the_11_within_4_Å_eV": -0.2, "greatest_eV": {"here": 0.79, "at_the_same_sites_in_the_perfect_film": 0.81}, "number_over_+0.8_eV": {"here": 0, "at_the_same_sites_in_the_perfect_film": 1}}, "rough_addition_to_the_shifts_beside_the_defect_if_it_were_alone,_with_no_background_or_free_carriers,_as_a_point_charge_in_the_film's_calculated_static_permittivity_eV": -0.2, "mean_seconds_for_one_hole_on_16_vCPUs,_with_the_last_two_starting_from_r²SCAN's_orbitals": {"the start in PBEsol": 270, "r²SCAN": 465, "LAK": 520, "HSE06": 3036}, "run_times": ["r²SCAN ground state, with core levels and field gradients, in VASP, 2 runs (168 to 169 atoms): 541 to 615 s each on 16 vCPUs (AMD EPYC, Intel Xeon).", "single points with a core hole in r²SCAN, then LAK, then HSE06, in VASP, 2 runs (169 atoms): 4,022 to 4,566 s each on 16 vCPUs (AMD EPYC).", "LAK ground state, with core levels and field gradients, in VASP (169 atoms): 882 s on 16 vCPUs (Intel Xeon).", "HSE06 ground state, with core levels and field gradients, in VASP (169 atoms): 1,789 s on 16 vCPUs (Intel Xeon)."]}